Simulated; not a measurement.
{"formula": "Eu2BiInO7", "space_group": "Imma", "property": "effective masses", "method": {"name": "r²SCAN without spin–orbit coupling or phonons, as the bare bands' conductivity masses, averaged over each edge's carriers at 300 K", "program": "The DFT code and BoltzTraP2 26.3.1"}, "notes": ["A carrier's mass is the harmonic mean over directions.", "The distance to the next band is the least at one k-point, among the states within 0.1 eV of the edge.", "A density-of-states mass is that of one band with both spins which would hold as many carriers.", "Spin–orbit coupling on its heavy atoms can change the masses markedly.", "The moments are held in their order, which a real crystal may have lost at 300 K. Another order, even of nearly the same energy, can halve or double a heavy mass.", "The remaining notes are on the crystal's structure and ground state.", "r²SCAN puts Eu's filled 4f levels too high, which narrows the gap of a compound of divalent Eu or closes it, and its volume can be 5% too small. It also binds trivalent Eu too weakly, by about 0.6 eV for each Eu atom beyond its usual error, in our test against measurement.", "Beside the open 4f shell of trivalent Ce, Eu or Yb, the gap in r²SCAN usually opens at the 4f levels, and was 4 to 8 times too narrow in our tests on five oxides.", "r²SCAN can choose the wrong magnetic order, or give one to a crystal that really has none."], "caution": "Some of these results are doubtful; see the notes after them.", "values": {"electron_mass_mₑ": 8.1, "electron_masses_by_direction_mₑ": {"along b": 7.5, "along c": 8.0, "along a": 9.0}, "electron_density_of_states_mass_mₑ": 4.6, "effective_density_of_conduction_states_at_300_K_per_cm3": 2.5e+20, "conduction_bottom_at": "Γ", "distance_to_the_next_conduction_band_of_its_spin_eV": 0.07, "distance_to_the_conduction_bottom_of_the_other_spin_eV": 1.16, "hole_mass_mₑ": 3.2, "hole_masses_by_direction_mₑ": {"along b": 1.5, "along a": 5.5, "along c": 12}, "hole_density_of_states_mass_mₑ": 3.5, "effective_density_of_valence_states_at_300_K_per_cm3": 1.7e+20, "valence_top_at": "Γ", "distance_to_the_next_valence_band_of_its_spin_eV": 0.0, "distance_to_the_valence_top_of_the_other_spin_eV": 0.09}, "structure": {"cell": {"a": 7.465, "b": 7.682, "c": 10.662}, "sites": [["Eu", "4a", 0, 0, 0], ["Eu", "4c", 0.25, 0.25, 0.25], ["Bi", "4b", 0, 0, 0.5], ["In", "4d", 0.25, 0.25, 0.75], ["O", "4e", 0, 0.25, 0.1282], ["O", "4e", 0, 0.25, 0.4166], ["O", "4e", 0, 0.25, 0.85], ["O", "16j", 0.21, 0.029, 0.6262]], "relaxed_in": "r²SCAN", "starting_structure": "a guess, made by putting other elements into another crystal's structure, and relaxing or resizing it with learned potentials"}, "ground_state": {"method": "r²SCAN", "program": "dft", "energy_above_hull_meV_per_atom": 0, "magnetic_order": "ferromagnetic"}, "notes_on_the_results": {"notes": ["The gap of these bands, 0.27 eV, is well under HSE06's, 2.20, so their edges may be other states than the real ones, or have other shapes.", "The remaining notes are on the crystal's structure and ground state.", "Its Eu has a moment of about 6 μB, which marks it as trivalent, or nearly so. The real trivalent ion has no moment in its ground state, since its orbital moment, which is left out here, cancels its spin. r²SCAN also puts its one empty majority-spin 4f level at or just above the Fermi level, which closes any real gap or makes it far too narrow."], "on_the_method": {"known_error": "We have no test on magnets or on bands as narrow as its electrons' and holes', whose masses depend strongly on the functional, and whose real carriers often hop as small polarons."}}, "run_times": {"this_property": ["r²SCAN single point with band energies, 7 runs (22 atoms, 128 k-points, spin-polarised): from 25 s (bands at 38 k-points) to 1.9 min (bands at 160 k-points) on 16 vCPUs (Intel Xeon), summing to 9.3 min.", "BoltzTraP2, band interpolation and Boltzmann transport (22 atoms, 12 bands, 481 irreducible k-points): 5 s on 4 vCPUs (Intel Xeon).", "Together these used 2.5 vCPU-hours."]}}